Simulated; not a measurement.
{"formula": "LaPd", "space_group": "Cmcm", "property": "electron–phonon coupling and superconductivity", "method": {"name": "Harmonic phonons and their coupling to the electrons by linear response in r²SCAN, without spin–orbit coupling, and then the isotropic Eliashberg equations, with an assumed μ* of 0.13, the conventional value (arXiv:cond-mat/9604124), which we take at the phonons' root mean square energy", "program": "dft", "known_error": "In our tests on 39 superconductors it gave 0.3 to 5.5 times the measured transition temperature, and typically 1.3 times, on 20 its λ was typically 1.5 times the value inferred from experiment, and a few metals that hardly superconduct, or don't, got transitions of up to 12 K."}, "notes": ["The mesh of phonons stands for a supercell 11 Å wide. The electrons' smearing of 0.4 eV, with which the phonons were calculated, can hide a weak charge-density wave. For the sums over the Fermi surface, the phonons and their coupling were interpolated onto a much denser mesh.", "Our own script gets the gap at 0 K, which is Δ and not 2Δ, from the isotropic transition by Mitrović's fit, the coherence length from that gap, and the penetration depth from λ and the plasma energy, as means over directions for a crystal without defects."], "caution": "Some of these results are doubtful; see the notes after them.", "values": {"electron_phonon_coupling_lambda": 0.46, "lambda_by_the_element_that_moves": {"La": 0.25, "Pd": 0.21}, "three_lowest_branches_share_of_lambda_percent": 49, "most_strongly_coupled_share_of_the_zone_that_gives_half_of_lambda_percent": 44, "superconducting_temperature_K": 0.38, "superconducting_temperature_at_other_mu_star_K": {"0.10": 0.73, "0.16": 0.17}, "superconducting_temperature_anisotropic_K": 0.4, "superconducting_temperature_by_mcmillans_formula_K": 0.44, "superconducting_temperature_by_allen_and_dynes_formula_K": 0.45, "superconducting_gap_meV": 0.058, "london_penetration_depth_nm": 49, "coherence_length_nm": 1400, "sommerfeld_coefficient_with_phonon_enhancement_mJ_per_K2_per_mol_of_formula_units": 4.8, "states_of_both_spins_at_fermi_level_per_eV_per_atom": 0.69, "plasma_energy_eV": 4.8, "root_mean_square_fermi_speed_1e6_m_per_s": 0.57, "coupling_weighted_logarithmic_mean_phonon_energy_meV": 7.9, "coupling_weighted_root_mean_square_phonon_energy_meV": 9.3, "lambda_times_mean_square_phonon_energy_meV2": 40, "phonon_energy_below_which_half_of_lambda_lies_meV": 8.3, "highest_phonon_energy_meV": 17}, "structure": {"cell": {"a": 3.97, "b": 11.091, "c": 4.653}, "sites": [["La", "4c", 0, 0.1345, 0.25], ["Pd", "4c", 0, 0.4121, 0.25]], "relaxed_in": "r²SCAN", "starting_structure": "a calculated one from the Materials Project"}, "ground_state": {"method": "r²SCAN", "program": "dft", "energy_above_hull_meV_per_atom": 0, "magnetic_order": "none"}, "notes_on_the_results": {"notes": ["The anisotropic transition temperature is from equations that let the gap vary over the Fermi surface, and follow the density of states away from the Fermi level. At a quarter of that temperature, the middle 90% of the states at the Fermi level have gaps of 0.050 to 0.071 meV, a spread of 34% of their mean. With a transition under 1 K, that spread is unsure, and isn't among the values.", "With an eighth of the points on the mesh for the Fermi surface, λ comes out within 1%, and the transition within 0.1 K. The full mesh's density of states is within 3% of the converged one. The phonons' own mesh wasn't refined. The phonons were calculated directly at none of the wavevectors that would double the primitive cell, so an instability there could be missed."]}, "run_times": {"this_property": ["r²SCAN single point (4 atoms, 96 k-points): 5 s on 4 vCPUs (AMD EPYC).", "r²SCAN relaxation (4 atoms, 420 k-points, 5 steps): 16 s on 4 vCPUs (AMD EPYC).", "r²SCAN relaxation (4 atoms, 2,112 k-points, 5 steps): 18 s on 16 vCPUs (AMD EPYC).", "r²SCAN DFPT electron–phonon coupling with its ground state, Boltzmann resistivity and Eliashberg equations (4 atoms, 405 k-points, 15-point q-mesh, 7,680-point fine k- and q-mesh): 56 min on 60 vCPUs (Intel Xeon).", "Together these used 56 vCPU-hours."]}}